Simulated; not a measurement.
{"title": "Ir dissolved in Os", "series": ["Guests in Os, on the host's site", "Ir in elemental metals, on the host's site"], "method": "Plane-wave PAW DFT in our DFT code, in a neutral periodic cell of the ideal crystal, of fixed size, at 0 K, with no zero-point energy or spin–orbit coupling. The learned potential PET-OMat-S 1.0 proposed starting structures, and gives none of the values. r²SCAN relaxed them with quicker settings: a 3×3×2 k-mesh, a smearing of 0.2 eV, coarser grids, larger cores for a host's late metals, and plane waves that fade out around 390 eV. r²SCAN's energies are single points at those structures, on a 6×6×5 mesh (interpolated from a coarser one) with that cutoff at 570 eV and a search for lower electronic and magnetic states, and are extrapolated from a smearing of 0.1 eV to none. PBEsol, RPBE and optB86b-vdW gave single points on the coarse mesh, with spin only where r²SCAN has moments and with those structures stretched to each one's own lattice, and take r²SCAN's correction for the mesh.", "definitions": "A solution energy is that of putting one guest atom in the crystal, and is positive where that costs energy. The guest comes from face-centred cubic Ir. A removed host atom joins the host. A relaxation volume is by how much the defect would swell the crystal at a fixed shape (which the bulk modulus also assumes), from the cell's pressure. The strain energy is roughly what that swelling would take off the solution energy, and hasn't been taken off. A route's highest saddle includes the making of any vacancy, and so is its activation energy in equilibrium, along its easiest direction. Routes and sites that aren't listed aren't compared, and may be lower.", "known_errors": "These solution energies haven't been checked against measurements. In metals, solutes' activation energies by vacancies were on average 6% off the measured ones, and their differences 74%. That misses our mark for the differences. In tests, a final mesh 1.6 times as dense moved 9 solution energies by 0.03 eV on average (0.9% of their size, and 0.06 eV at most). Cells of twice the size moved 15 solution energies by 0.05 eV on average (1.4% of their size, and 0.19 eV at most). VASP in our DFT code's place moved 9 solution energies by 0.01 eV on average (0.3% of their size, and 0.03 eV at most).", "host": {"name": "Os", "structure": "hexagonal close-packed", "space_group": "P6_3/mmc (194)", "r²SCAN lattice constants, Å": [2.738, 2.738, 4.318], "r²SCAN bulk modulus, GPa": 427, "supercell": "96 sites, at least 10.95 Å from their images"}, "sites": {"on the Os site": {"solution energy, eV": {"r²SCAN": -0.03, "PBEsol": -0.04, "RPBE": -0.03, "optB86b-vdW": -0.03}, "agreement": "r²SCAN, PBEsol, RPBE and optB86b-vdW put it from -0.04 to -0.03 eV.", "in r²SCAN": {"guest's nearest atoms' distances, Å": {"Os": [2.68, 2.68, 2.68, 2.68, 2.68, 2.68, 2.74, 2.74, 2.74, 2.74, 2.74, 2.74]}, "guest's Bader charge, e": -0.33, "guest's Bader volume, Å³": 14.6, "guest's moment, μB": 0.0, "relaxation volume, Å³": 0.1, "those distances in the perfect crystal, Å": {"Os": [2.68, 2.68, 2.68, 2.68, 2.68, 2.68, 2.74, 2.74, 2.74, 2.74, 2.74, 2.74]}, "guest's distance from the site, Å": 0.0, "largest move of a host atom, Å": 0.01, "strain energy of the fixed cell, eV": 0.0, "atoms around the guest (x y z from it, Å)": "Os 1.37 -0.79 -2.17; Os -1.37 -0.79 -2.17; Os 1.37 -0.79 2.17; Os 0.00 1.58 -2.17; Os 0.00 1.58 2.17; Os -1.37 -0.79 2.17; Os 1.37 -2.37 0.00; Os -1.37 -2.37 0.00; Os 2.74 0.00 0.00; Os -2.74 0.00 0.00; Os 1.37 2.38 0.00; Os -1.37 2.38 0.00"}}}, "compared": {"each route's highest saddle over the guest on its lowest site, eV": {"by vacancies": {"r²SCAN": 6.33, "PBEsol": 6.58, "RPBE": 5.91, "optB86b-vdW": 6.24}}}, "run_times": ["r²SCAN relaxation of the perfect supercell, in our DFT code (96 atoms): 90 s on 16 vCPUs (AMD EPYC).", "r²SCAN single points at the full cutoff, on the fine mesh with a search for lower electronic states, and on the coarse mesh, in our DFT code (96 atoms): 1,762 s on 16 vCPUs (AMD EPYC).", "single points in PBEsol, RPBE, optB86b-vdW, in our DFT code (96 atoms): 238 s on 8 vCPUs (AMD EPYC).", "relaxations of a reference crystal or molecule in each functional, in our DFT code, 4 runs (1 to 2 atoms): 8 to 20 s each on 8 vCPUs (AMD EPYC).", "a search for single sites' forms with the learned potential PET-OMat-S 1.0, which only proposes structures (96 atoms): 43 s on 4 vCPUs (AMD EPYC).", "r²SCAN relaxations of one site, in our DFT code (96 atoms): 324 s on 8 vCPUs (AMD EPYC 9755).", "r²SCAN single points at the full cutoff, on the fine mesh with a search for lower electronic states, and on the coarse mesh, in our DFT code (96 atoms): 63 s on one H100.", "single points in PBEsol, RPBE, optB86b-vdW, in our DFT code (96 atoms): 17 s on one H100."]}